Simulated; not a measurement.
{"material": "amorphous Ta₀.₈Ga₀.₂O₂.₃ on 4H-SiC", "family": "amorphous insulators on GaN and silicon carbide", "design": {"channel": "4H-SiC", "host": "Ta", "guest": "Ga", "share": 0.2, "nitrogen": 0}, "what": "one periodic stack of amorphous Ta₀.₈Ga₀.₂O₂.₃ and 4H-SiC(0001), with two interfaces", "formula": "Ga6Ta24C120H24O81Si120", "method": "Quenched from the melt with the learned potential PET-MAD, and partly relaxed in r²SCAN with the channel's inner planes held. The barriers use this stack's line-up, HSE06 edges for the channel, and dielectric-dependent PBE0 edges for the vibrating glass. The channel is two mirrored halves, whose backs are capped with hydrogen and face each other across a gap.", "check_against_measurements": {"summary": "Barriers for holes were compared with 18 photoemission values from three groups, mostly of simple oxides on GaN. A change of insulator within one group's values was 0.63 eV off, against 1.03 eV for predicting no change, but among the metal oxides alone it was hardly better than predicting no change. Barriers for electrons failed the same check (1.6 eV off, no better than no change), and oxynitrides, the interface's own dipole and the other properties are unchecked.", "properties": {"barrier for holes": {"bar": "missed, with an error in a change of 0.63 eV, where 0.5 was allowed and predicting no change gives 1.03", "least_change_taken_as_resolved": "0.65 eV"}}, "failed": {"barrier for electrons": "an error in a change of 1.63 eV, against a bar of 0.50 and 1.60 for predicting no change"}}, "known_limit": "Against 12 measured cases on GaN and SiC, ten of this method's conduction edges were within about 0.8 eV, as often high as low. MgO's was about 3 eV too low, and that of an oxide of Al and Ti 1.5 eV too high. So a change in the barrier for electrons between insulators was no better than predicting none.", "caveats": ["By our own rule, a cell is partly crystallised if its cations' strongest Bragg peak is over half a perfect crystal's. Glassy ones have 0.15 to 0.4 of it, and some lie between.", "The hybrid's gaps of these glasses can miss those of real films by about 2 eV either way. Silica's is 9.9 eV against a measured 8.9 (Afanas'ev and Stesmans, 2000), and MgO's barriers on GaN are 2.3 eV for holes and 0.1 for electrons, against a measured 1.2 and 2.8 (Supardan and colleagues, 2019)."], "quench_ps": 13.8, "partly_crystallised": false, "strongest_bragg_peak_of_the_cations": 0.258, "barriers_ev": {"electrons": 0.559, "holes": 2.082}, "r2scan_gap_at_one_k_point_ev": 2.643, "largest_force_left_ev_angstrom": 0.253, "structure_from_learned_potential": {"lattice_angstrom": [[9.228, 5.328, 0.0], [-9.228, 5.328, 0.0], [0.0, 0.0, 45.845]], "sites_fractional": [["Si", 0.998, 0.5022, 0.5969], ["Si", 0.1699, 0.8338, 0.5969], ["Si", 0.0076, 0.0002, 0.5993], ["Si", 0.1733, 0.339, 0.5995], ["Si", 0.3365, 0.6673, 0.5945], ["Si", 0.3341, 0.1668, 0.5965], ["Si", 0.5011, 0.5033, 0.5993], ["Si", 0.6692, 0.8372, 0.5992], ["Si", 0.498, 0.9965, 0.5971], ["Si", 0.6657, 0.3326, 0.5967], ["Si", 0.8293, 0.6653, 0.5986], ["Si", 0.8317, 0.1681, 0.5991], ["C", 0.1671, 0.667, 0.5836], ["C", 0.3342, 0.0002, 0.5832], ["C", 0.1678, 0.1697, 0.5847], ["C", 0.3358, 0.4998, 0.5835], ["C", 0.5032, 0.8349, 0.5829], ["C", 0.4998, 0.3358, 0.5846], ["C", 0.6654, 0.6686, 0.5848], ["C", 0.8389, 0.0032, 0.5859], ["C", 0.6651, 0.1645, 0.5839], ["C", 0.8316, 0.5006, 0.5832], ["C", 0.0007, 0.8315, 0.5848], ["C", 0.0018, 0.3343, 0.5858], ["Si", 0.1662, 0.6668, 0.5425], ["Si", 0.3336, 1.0, 0.5424], ["Si", 0.1663, 0.1673, 0.5432], ["Si", 0.334, 0.4994, 0.5427], ["Si", 0.5013, 0.8339, 0.5424], ["Si", 0.5, 0.3343, 0.5431], ["Si", 0.666, 0.6669, 0.5434], ["Si", 0.8346, 0.0006, 0.5438], ["Si", 0.6663, 0.166, 0.5429], ["Si", 0.8329, 0.5003, 0.5427], ["Si", 0.9998, 0.8329, 0.5433], ["Si", 0.0003, 0.3329, 0.5436], ["C", 0.1667, 0.5, 0.5292], ["C", 0.3333, 0.8333, 0.5292], ["C", 0.1667, 1.0, 0.5292], ["C", 0.3333, 0.3333, 0.5292], ["C", 0.5, 0.6667, 0.5292], ["C", 0.5, 0.1667, 0.5292], ["C", 0.6667, 0.5, 0.5292], ["C", 0.8333, 0.8333, 0.5292], ["C", 0.6667, 1.0, 0.5292], ["C", 0.8333, 0.3333, 0.5292], ["C", 0.0, 0.6667, 0.5292], ["C", 0.0, 0.1667, 0.5292], ["Si", 0.1667, 0.5, 0.4879], ["Si", 0.3333, 0.8333, 0.4879], ["Si", 0.1667, 1.0, 0.4879], ["Si", 0.3333, 0.3333, 0.4879], ["Si", 0.5, 0.6667, 0.4879], ["Si", 0.5, 0.1667, 0.4879], ["Si", 0.6667, 0.5, 0.4879], ["Si", 0.8333, 0.8333, 0.4879], ["Si", 0.6667, 1.0, 0.4879], ["Si", 0.8333, 0.3333, 0.4879], ["Si", 0.0, 0.6667, 0.4879], ["Si", 0.0, 0.1667, 0.4879], ["C", 0.1667, 0.6667, 0.4742], ["C", 0.3333, 0.0, 0.4742], ["C", 0.1667, 0.1667, 0.4742], ["C", 0.3333, 0.5, 0.4742], ["C", 0.5, 0.8333, 0.4742], ["C", 0.5, 0.3333, 0.4742], ["C", 0.6667, 0.6667, 0.4742], ["C", 0.8333, 0.0, 0.4742], ["C", 0.6667, 0.1667, 0.4742], ["C", 0.8333, 0.5, 0.4742], ["C", 0.0, 0.8333, 0.4742], ["C", 0.0, 0.3333, 0.4742], ["Si", 0.1667, 0.6667, 0.433], ["Si", 0.3333, 0.0, 0.433], ["Si", 0.1667, 0.1667, 0.433], ["Si", 0.3333, 0.5, 0.433], ["Si", 0.5, 0.8333, 0.433], ["Si", 0.5, 0.3333, 0.433], ["Si", 0.6667, 0.6667, 0.433], ["Si", 0.8333, 0.0, 0.433], ["Si", 0.6667, 0.1667, 0.433], ["Si", 0.8333, 0.5, 0.433], ["Si", 0.0, 0.8333, 0.433], ["Si", 0.0, 0.3333, 0.433], ["C", 1.0, 0.5, 0.4194], ["C", 0.1667, 0.8333, 0.4194], ["C", 0.0, 0.0, 0.4194], ["C", 0.1667, 0.3333, 0.4194], ["C", 0.3333, 0.6667, 0.4194], ["C", 0.3333, 0.1667, 0.4194], ["C", 0.5, 0.5, 0.4194], ["C", 0.6667, 0.8333, 0.4194], ["C", 0.5, 1.0, 0.4194], ["C", 0.6667, 0.3333, 0.4194], ["C", 0.8333, 0.6667, 0.4194], ["C", 0.8333, 0.1667, 0.4194], ["Si", 1.0, 0.5, 0.3781], ["Si", 0.1667, 0.8333, 0.3781], ["Si", 0.0, 0.0, 0.3781], ["Si", 0.1667, 0.3333, 0.3781], ["Si", 0.3333, 0.6667, 0.3781], ["Si", 0.3333, 0.1667, 0.3781], ["Si", 0.5, 0.5, 0.3781], ["Si", 0.6667, 0.8333, 0.3781], ["Si", 0.5, 1.0, 0.3781], ["Si", 0.6667, 0.3333, 0.3781], ["Si", 0.8333, 0.6667, 0.3781], ["Si", 0.8333, 0.1667, 0.3781], ["C", 0.1667, 0.6667, 0.3643], ["C", 0.3333, 0.0, 0.3643], ["C", 0.1667, 0.1667, 0.3643], ["C", 0.3333, 0.5, 0.3643], ["C", 0.5, 0.8333, 0.3643], ["C", 0.5, 0.3333, 0.3643], ["C", 0.6667, 0.6667, 0.3643], ["C", 0.8333, 0.0, 0.3643], ["C", 0.6667, 0.1667, 0.3643], ["C", 0.8333, 0.5, 0.3643], ["C", 0.0, 0.8333, 0.3643], ["C", 0.0, 0.3333, 0.3643], ["H", 0.1667, 0.6667, 0.341], ["H", 0.3333, 0.0, 0.341], ["H", 0.1667, 0.1667, 0.341], ["H", 0.3333, 0.5, 0.341], ["H", 0.5, 0.8333, 0.341], ["H", 0.5, 0.3333, 0.341], ["H", 0.6667, 0.6667, 0.341], ["H", 0.8333, 0.0, 0.341], ["H", 0.6667, 0.1667, 0.341], ["H", 0.8333, 0.5, 0.341], ["H", 0.0, 0.8333, 0.341], ["H", 0.0, 0.3333, 0.341], ["Si", 0.9952, 0.5034, 0.0026], ["Si", 0.1605, 0.8314, 0.9999], ["Si", 0.9975, 0.0019, 0.0011], ["Si", 0.1659, 0.3329, 0.9988], ["Si", 0.3262, 0.6662, 0.9994], ["Si", 0.3308, 0.1678, 0.0001], ["Si", 0.503, 0.5035, 0.0008], ["Si", 0.6592, 0.8319, 0.9986], ["Si", 0.4955, 0.993, 0.9974], ["Si", 0.6621, 0.3346, 0.0022], ["Si", 0.831, 0.6714, 0.0014], ["Si", 0.8288, 0.1772, 0.9962], ["C", 0.164, 0.6684, 0.0145], ["C", 0.331, 0.9987, 0.012], ["C", 0.1645, 0.1682, 0.0142], ["C", 0.3315, 0.5008, 0.0124], ["C", 0.4946, 0.8304, 0.0135], ["C", 0.4958, 0.3339, 0.0146], ["C", 0.6658, 0.6711, 0.0146], ["C", 0.8281, 0.0045, 0.011], ["C", 0.6606, 0.1641, 0.0127], ["C", 0.829, 0.5027, 0.0152], ["C", 0.9985, 0.8354, 0.0146], ["C", 0.9989, 0.3349, 0.0126], ["Si", 0.1668, 0.6675, 0.0553], ["Si", 0.3333, 0.9996, 0.0541], ["Si", 0.1664, 0.1672, 0.055], ["Si", 0.3329, 0.5002, 0.0544], ["Si", 0.4991, 0.8328, 0.0545], ["Si", 0.499, 0.3333, 0.0553], ["Si", 0.6666, 0.6678, 0.0552], ["Si", 0.8318, 0.0013, 0.0537], ["Si", 0.6655, 0.1651, 0.0542], ["Si", 0.8325, 0.5007, 0.0557], ["Si", 0.0, 0.8337, 0.0553], ["Si", 0.9996, 0.3326, 0.0544], ["C", 0.1667, 0.5, 0.0685], ["C", 0.3333, 0.8333, 0.0685], ["C", 0.1667, 1.0, 0.0685], ["C", 0.3333, 0.3333, 0.0685], ["C", 0.5, 0.6667, 0.0685], ["C", 0.5, 0.1667, 0.0685], ["C", 0.6667, 0.5, 0.0685], ["C", 0.8333, 0.8333, 0.0685], ["C", 0.6667, 1.0, 0.0685], ["C", 0.8333, 0.3333, 0.0685], ["C", 0.0, 0.6667, 0.0685], ["C", 0.0, 0.1667, 0.0685], ["Si", 0.1667, 0.5, 0.1098], ["Si", 0.3333, 0.8333, 0.1098], ["Si", 0.1667, 1.0, 0.1098], ["Si", 0.3333, 0.3333, 0.1098], ["Si", 0.5, 0.6667, 0.1098], ["Si", 0.5, 0.1667, 0.1098], ["Si", 0.6667, 0.5, 0.1098], ["Si", 0.8333, 0.8333, 0.1098], ["Si", 0.6667, 1.0, 0.1098], ["Si", 0.8333, 0.3333, 0.1098], ["Si", 0.0, 0.6667, 0.1098], ["Si", 0.0, 0.1667, 0.1098], ["C", 0.1667, 0.6667, 0.1236], ["C", 0.3333, 0.0, 0.1236], ["C", 0.1667, 0.1667, 0.1236], ["C", 0.3333, 0.5, 0.1236], ["C", 0.5, 0.8333, 0.1236], ["C", 0.5, 0.3333, 0.1236], ["C", 0.6667, 0.6667, 0.1236], ["C", 0.8333, 0.0, 0.1236], ["C", 0.6667, 0.1667, 0.1236], ["C", 0.8333, 0.5, 0.1236], ["C", 0.0, 0.8333, 0.1236], ["C", 0.0, 0.3333, 0.1236], ["Si", 0.1667, 0.6667, 0.1648], ["Si", 0.3333, 0.0, 0.1648], ["Si", 0.1667, 0.1667, 0.1648], ["Si", 0.3333, 0.5, 0.1648], ["Si", 0.5, 0.8333, 0.1648], ["Si", 0.5, 0.3333, 0.1648], ["Si", 0.6667, 0.6667, 0.1648], ["Si", 0.8333, 0.0, 0.1648], ["Si", 0.6667, 0.1667, 0.1648], ["Si", 0.8333, 0.5, 0.1648], ["Si", 0.0, 0.8333, 0.1648], ["Si", 0.0, 0.3333, 0.1648], ["C", 1.0, 0.5, 0.1784], ["C", 0.1667, 0.8333, 0.1784], ["C", 0.0, 0.0, 0.1784], ["C", 0.1667, 0.3333, 0.1784], ["C", 0.3333, 0.6667, 0.1784], ["C", 0.3333, 0.1667, 0.1784], ["C", 0.5, 0.5, 0.1784], ["C", 0.6667, 0.8333, 0.1784], ["C", 0.5, 1.0, 0.1784], ["C", 0.6667, 0.3333, 0.1784], ["C", 0.8333, 0.6667, 0.1784], ["C", 0.8333, 0.1667, 0.1784], ["Si", 1.0, 0.5, 0.2197], ["Si", 0.1667, 0.8333, 0.2197], ["Si", 0.0, 0.0, 0.2197], ["Si", 0.1667, 0.3333, 0.2197], ["Si", 0.3333, 0.6667, 0.2197], ["Si", 0.3333, 0.1667, 0.2197], ["Si", 0.5, 0.5, 0.2197], ["Si", 0.6667, 0.8333, 0.2197], ["Si", 0.5, 1.0, 0.2197], ["Si", 0.6667, 0.3333, 0.2197], ["Si", 0.8333, 0.6667, 0.2197], ["Si", 0.8333, 0.1667, 0.2197], ["C", 0.1667, 0.6667, 0.2334], ["C", 0.3333, 0.0, 0.2334], ["C", 0.1667, 0.1667, 0.2334], ["C", 0.3333, 0.5, 0.2334], ["C", 0.5, 0.8333, 0.2334], ["C", 0.5, 0.3333, 0.2334], ["C", 0.6667, 0.6667, 0.2334], ["C", 0.8333, 0.0, 0.2334], ["C", 0.6667, 0.1667, 0.2334], ["C", 0.8333, 0.5, 0.2334], ["C", 0.0, 0.8333, 0.2334], ["C", 0.0, 0.3333, 0.2334], ["H", 0.1667, 0.6667, 0.2568], ["H", 0.3333, 0.0, 0.2568], ["H", 0.1667, 0.1667, 0.2568], ["H", 0.3333, 0.5, 0.2568], ["H", 0.5, 0.8333, 0.2568], ["H", 0.5, 0.3333, 0.2568], ["H", 0.6667, 0.6667, 0.2568], ["H", 0.8333, 0.0, 0.2568], ["H", 0.6667, 0.1667, 0.2568], ["H", 0.8333, 0.5, 0.2568], ["H", 0.0, 0.8333, 0.2568], ["H", 0.0, 0.3333, 0.2568], ["Ta", 0.0678, 0.95, 0.7711], ["O", 0.818, 0.6635, 0.6335], ["O", 0.6015, 0.7257, 0.7427], ["O", 0.1945, 0.8458, 0.6335], ["O", 0.0599, 0.3773, 0.8322], ["Ta", 0.579, 0.542, 0.7357], ["Ta", 0.8934, 0.3936, 0.8429], ["O", 0.9858, 0.5167, 0.9675], ["O", 0.046, 0.7349, 0.9141], ["O", 0.1373, 0.3103, 0.7759], ["O", 0.4548, 0.2213, 0.8718], ["O", 0.327, 0.9328, 0.8753], ["Ta", 0.7061, 0.0606, 0.8163], ["O", 0.9422, 0.7798, 0.7931], ["O", 0.9011, 0.0878, 0.8189], ["O", 0.4617, 0.6694, 0.8028], ["Ta", 0.9175, 0.5288, 0.738], ["O", 0.7897, 0.5023, 0.6814], ["O", 0.255, 0.2835, 0.8393], ["O", 0.8251, 0.3266, 0.7348], ["O", 0.3216, 0.7322, 0.7566], ["O", 0.2426, 0.8636, 0.685], ["O", 0.6698, 0.3326, 0.6319], ["O", 0.3055, 0.6671, 0.9633], ["O", 0.7311, 0.502, 0.9212], ["Ta", 0.1952, 0.2802, 0.737], ["O", 0.0759, 0.0026, 0.6901], ["O", 0.5499, 0.9456, 0.9028], ["O", 0.8298, 0.8053, 0.9183], ["O", 0.2451, 0.3329, 0.6949], ["O", 0.5302, 0.5352, 0.6903], ["Ta", 0.2289, 0.7413, 0.8597], ["Ta", 0.5299, 0.6963, 0.8402], ["Ta", 0.8315, 0.3834, 0.659], ["O", 0.7901, 0.7744, 0.6885], ["Ta", 0.0962, 0.2377, 0.8143], ["O", 0.9123, 0.9172, 0.7461], ["Ta", 0.243, 0.2379, 0.9341], ["O", 0.6159, 0.5176, 0.7785], ["O", 0.7974, 0.2625, 0.8096], ["Ga", 0.2671, 0.8297, 0.7268], ["O", 0.4882, 0.9742, 0.6332], ["Ga", 0.505, 0.7772, 0.7685], ["O", 0.549, 0.3374, 0.7287], ["O", 0.3263, 0.1762, 0.9649], ["Ga", 0.1792, 0.711, 0.7831], ["O", 0.038, 0.5849, 0.8618], ["O", 0.6352, 0.812, 0.9629], ["Ga", 0.8663, 0.2244, 0.7079], ["Ga", 0.6992, 0.605, 0.6655], ["Ta", 0.7701, 0.6119, 0.8039], ["O", 0.1752, 0.3243, 0.9626], ["Ta", 0.7814, 0.3453, 0.9356], ["O", 0.6685, 0.3468, 0.9672], ["Ta", 0.1992, 0.0048, 0.6589], ["O", 0.227, 0.774, 0.8199], ["O", 0.646, 0.8936, 0.8439], ["O", 0.7967, 0.04, 0.6897], ["O", 0.634, 0.2101, 0.9136], ["Ta", 0.5152, 0.1775, 0.7074], ["O", 0.709, 0.6947, 0.8302], ["Ta", 0.3472, 0.7958, 0.6607], ["O", 0.9831, 0.5038, 0.6323], ["Ta", 0.0077, 0.8684, 0.936], ["O", 0.3244, 0.1497, 0.632], ["Ta", 0.3392, 0.4726, 0.6666], ["O", 0.5364, 0.6781, 0.9167], ["O", 0.8337, 0.6941, 0.9656], ["O", 0.3543, 0.671, 0.8585], ["O", 0.7921, 0.4893, 0.8289], ["O", 0.0897, 0.6497, 0.72], ["O", 0.9787, 0.4556, 0.9173], ["O", 0.3394, 0.6679, 0.6298], ["O", 0.5145, 0.8837, 0.6811], ["O", 0.1371, 0.8116, 0.9638], ["O", 0.1798, 0.8647, 0.7608], ["O", 0.9676, 0.3662, 0.6818], ["O", 0.2882, 0.7126, 0.912], ["O", 0.2084, 0.1205, 0.7452], ["O", 0.4389, 0.0104, 0.7293], ["O", 0.7926, 0.6034, 0.7364], ["O", 0.2044, 0.3633, 0.6352], ["O", 0.4908, 0.9598, 0.9621], ["Ta", 0.6673, 0.624, 0.9353], ["O", 0.1905, 0.2853, 0.8962], ["O", 0.0069, 0.9976, 0.9659], ["Ta", 0.4824, 0.8116, 0.9331], ["O", 0.5552, 0.0677, 0.8388], ["O", 0.3631, 0.144, 0.6837], ["O", 0.3784, 0.4506, 0.7443], ["O", 0.6753, 0.1991, 0.6842], ["O", 0.4991, 0.5095, 0.6359], ["Ga", 0.674, 0.0024, 0.656], ["Ta", 0.5294, 0.0927, 0.8783], ["O", 0.0429, 0.9961, 0.6344], ["O", 0.8242, 0.216, 0.9613], ["O", 0.991, 0.563, 0.7767], ["Ta", 0.3662, 0.3369, 0.8747], ["O", 0.6713, 0.852, 0.6344], ["O", 0.4942, 0.5254, 0.8638], ["O", 0.9949, 0.1781, 0.7255], ["O", 0.425, 0.3553, 0.9177], ["O", 0.1482, 0.0404, 0.9184], ["O", 0.624, 0.9641, 0.7821], ["Ta", 0.1152, 0.6321, 0.935], ["O", 0.7763, 0.2549, 0.8682], ["Ta", 0.8958, 0.9475, 0.7058], ["O", 0.811, 0.1728, 0.6349], ["O", 0.5317, 0.5169, 0.9659], ["O", 0.2977, 0.6127, 0.6811], ["O", 0.1285, 0.073, 0.8021]]}, "structure_after_r2scan": {"lattice_angstrom": [[9.228, 5.328, 0.0], [-9.228, 5.328, 0.0], [0.0, 0.0, 45.845]], "sites_fractional": [["Si", 0.0023, 0.5025, 0.5954], ["Si", 0.1717, 0.8342, 0.5969], ["Si", 0.0123, 0.9997, 0.6001], ["Si", 0.1688, 0.3359, 0.5971], ["Si", 0.3362, 0.6665, 0.5947], ["Si", 0.3379, 0.1687, 0.5961], ["Si", 0.4993, 0.5023, 0.599], ["Si", 0.6711, 0.8371, 0.5995], ["Si", 0.4989, 0.9961, 0.5967], ["Si", 0.6721, 0.3344, 0.5983], ["Si", 0.8322, 0.664, 0.5993], ["Si", 0.8336, 0.1659, 0.5984], ["C", 0.1696, 0.6683, 0.583], ["C", 0.3355, 0.001, 0.583], ["C", 0.1699, 0.1689, 0.5843], ["C", 0.3348, 0.4993, 0.5829], ["C", 0.5042, 0.8336, 0.5831], ["C", 0.5051, 0.3374, 0.5853], ["C", 0.667, 0.6679, 0.5856], ["C", 0.8415, 0.0019, 0.5862], ["C", 0.6668, 0.1648, 0.5844], ["C", 0.8345, 0.5011, 0.5834], ["C", 0.0015, 0.8306, 0.5851], ["C", 0.0002, 0.3325, 0.5842], ["Si", 0.1668, 0.6673, 0.5422], ["Si", 0.3336, 1.0, 0.5424], ["Si", 0.1664, 0.1667, 0.543], ["Si", 0.334, 0.4996, 0.5423], ["Si", 0.5014, 0.8336, 0.5425], ["Si", 0.5014, 0.3347, 0.5433], ["Si", 0.6664, 0.6668, 0.5437], ["Si", 0.8353, 0.0003, 0.5439], ["Si", 0.6665, 0.1662, 0.5431], ["Si", 0.833, 0.5003, 0.5428], ["Si", 0.9999, 0.8326, 0.5435], ["Si", 0.9996, 0.3323, 0.5428], ["C", 0.1667, 0.5, 0.5292], ["C", 0.3333, 0.8333, 0.5292], ["C", 0.1667, 1.0, 0.5292], ["C", 0.3333, 0.3333, 0.5292], ["C", 0.5, 0.6667, 0.5292], ["C", 0.5, 0.1667, 0.5292], ["C", 0.6667, 0.5, 0.5292], ["C", 0.8333, 0.8333, 0.5292], ["C", 0.6667, 1.0, 0.5292], ["C", 0.8333, 0.3333, 0.5292], ["C", 0.0, 0.6667, 0.5292], ["C", 0.0, 0.1667, 0.5292], ["Si", 0.1667, 0.5, 0.4879], ["Si", 0.3333, 0.8333, 0.4879], ["Si", 0.1667, 1.0, 0.4879], ["Si", 0.3333, 0.3333, 0.4879], ["Si", 0.5, 0.6667, 0.4879], ["Si", 0.5, 0.1667, 0.4879], ["Si", 0.6667, 0.5, 0.4879], ["Si", 0.8333, 0.8333, 0.4879], ["Si", 0.6667, 1.0, 0.4879], ["Si", 0.8333, 0.3333, 0.4879], ["Si", 0.0, 0.6667, 0.4879], ["Si", 0.0, 0.1667, 0.4879], ["C", 0.1667, 0.6667, 0.4742], ["C", 0.3333, 0.0, 0.4742], ["C", 0.1667, 0.1667, 0.4742], ["C", 0.3333, 0.5, 0.4742], ["C", 0.5, 0.8333, 0.4742], ["C", 0.5, 0.3333, 0.4742], ["C", 0.6667, 0.6667, 0.4742], ["C", 0.8333, 0.0, 0.4742], ["C", 0.6667, 0.1667, 0.4742], ["C", 0.8333, 0.5, 0.4742], ["C", 0.0, 0.8333, 0.4742], ["C", 0.0, 0.3333, 0.4742], ["Si", 0.1667, 0.6667, 0.433], ["Si", 0.3333, 0.0, 0.433], ["Si", 0.1667, 0.1667, 0.433], ["Si", 0.3333, 0.5, 0.433], ["Si", 0.5, 0.8333, 0.433], ["Si", 0.5, 0.3333, 0.433], ["Si", 0.6667, 0.6667, 0.433], ["Si", 0.8333, 0.0, 0.433], ["Si", 0.6667, 0.1667, 0.433], ["Si", 0.8333, 0.5, 0.433], ["Si", 0.0, 0.8333, 0.433], ["Si", 0.0, 0.3333, 0.433], ["C", 1.0, 0.5, 0.4194], ["C", 0.1667, 0.8333, 0.4194], ["C", 0.0, 0.0, 0.4194], ["C", 0.1667, 0.3333, 0.4194], ["C", 0.3333, 0.6667, 0.4194], ["C", 0.3333, 0.1667, 0.4194], ["C", 0.5, 0.5, 0.4194], ["C", 0.6667, 0.8333, 0.4194], ["C", 0.5, 1.0, 0.4194], ["C", 0.6667, 0.3333, 0.4194], ["C", 0.8333, 0.6667, 0.4194], ["C", 0.8333, 0.1667, 0.4194], ["Si", 1.0, 0.5, 0.3781], ["Si", 0.1667, 0.8333, 0.3781], ["Si", 0.0, 0.0, 0.3781], ["Si", 0.1667, 0.3333, 0.3781], ["Si", 0.3333, 0.6667, 0.3781], ["Si", 0.3333, 0.1667, 0.3781], ["Si", 0.5, 0.5, 0.3781], ["Si", 0.6667, 0.8333, 0.3781], ["Si", 0.5, 1.0, 0.3781], ["Si", 0.6667, 0.3333, 0.3781], ["Si", 0.8333, 0.6667, 0.3781], ["Si", 0.8333, 0.1667, 0.3781], ["C", 0.1667, 0.6667, 0.3643], ["C", 0.3333, 0.0, 0.3643], ["C", 0.1667, 0.1667, 0.3643], ["C", 0.3333, 0.5, 0.3643], ["C", 0.5, 0.8333, 0.3643], ["C", 0.5, 0.3333, 0.3643], ["C", 0.6667, 0.6667, 0.3643], ["C", 0.8333, 0.0, 0.3643], ["C", 0.6667, 0.1667, 0.3643], ["C", 0.8333, 0.5, 0.3643], ["C", 0.0, 0.8333, 0.3643], ["C", 0.0, 0.3333, 0.3643], ["H", 0.1667, 0.6667, 0.341], ["H", 0.3333, 0.0, 0.341], ["H", 0.1667, 0.1667, 0.341], ["H", 0.3333, 0.5, 0.341], ["H", 0.5, 0.8333, 0.341], ["H", 0.5, 0.3333, 0.341], ["H", 0.6667, 0.6667, 0.341], ["H", 0.8333, 0.0, 0.341], ["H", 0.6667, 0.1667, 0.341], ["H", 0.8333, 0.5, 0.341], ["H", 0.0, 0.8333, 0.341], ["H", 0.0, 0.3333, 0.341], ["Si", 0.9952, 0.5012, 0.0024], ["Si", 0.1608, 0.8299, 0.0], ["Si", 0.9979, 0.9996, 0.0012], ["Si", 0.1668, 0.3309, 0.9989], ["Si", 0.3267, 0.6643, 0.0002], ["Si", 0.3309, 0.1654, 0.0002], ["Si", 0.5043, 0.5016, 0.0012], ["Si", 0.6603, 0.8304, 0.9996], ["Si", 0.4962, 0.9915, 0.998], ["Si", 0.6619, 0.3308, 0.0015], ["Si", 0.8314, 0.6693, 0.0017], ["Si", 0.83, 0.1737, 0.9969], ["C", 0.1636, 0.6664, 0.0145], ["C", 0.3312, 0.997, 0.0121], ["C", 0.1646, 0.1661, 0.0141], ["C", 0.3325, 0.4991, 0.0124], ["C", 0.495, 0.8287, 0.014], ["C", 0.4966, 0.3315, 0.0143], ["C", 0.6664, 0.6693, 0.0149], ["C", 0.8294, 0.0027, 0.0113], ["C", 0.6617, 0.1623, 0.0129], ["C", 0.8283, 0.4998, 0.0148], ["C", 0.9986, 0.8336, 0.0147], ["C", 1.0, 0.3336, 0.0125], ["Si", 0.1666, 0.6671, 0.0553], ["Si", 0.3332, 0.9993, 0.0542], ["Si", 0.1664, 0.1669, 0.0549], ["Si", 0.3332, 0.4998, 0.0545], ["Si", 0.4991, 0.8324, 0.0548], ["Si", 0.4993, 0.3327, 0.0552], ["Si", 0.6667, 0.6674, 0.0554], ["Si", 0.8321, 0.001, 0.0539], ["Si", 0.6656, 0.1649, 0.0543], ["Si", 0.8322, 0.5001, 0.0555], ["Si", 0.0, 0.8333, 0.0554], ["Si", 0.9999, 0.3325, 0.0544], ["C", 0.1667, 0.5, 0.0685], ["C", 0.3333, 0.8333, 0.0685], ["C", 0.1667, 1.0, 0.0685], ["C", 0.3333, 0.3333, 0.0685], ["C", 0.5, 0.6667, 0.0685], ["C", 0.5, 0.1667, 0.0685], ["C", 0.6667, 0.5, 0.0685], ["C", 0.8333, 0.8333, 0.0685], ["C", 0.6667, 1.0, 0.0685], ["C", 0.8333, 0.3333, 0.0685], ["C", 0.0, 0.6667, 0.0685], ["C", 0.0, 0.1667, 0.0685], ["Si", 0.1667, 0.5, 0.1098], ["Si", 0.3333, 0.8333, 0.1098], ["Si", 0.1667, 1.0, 0.1098], ["Si", 0.3333, 0.3333, 0.1098], ["Si", 0.5, 0.6667, 0.1098], ["Si", 0.5, 0.1667, 0.1098], ["Si", 0.6667, 0.5, 0.1098], ["Si", 0.8333, 0.8333, 0.1098], ["Si", 0.6667, 1.0, 0.1098], ["Si", 0.8333, 0.3333, 0.1098], ["Si", 0.0, 0.6667, 0.1098], ["Si", 0.0, 0.1667, 0.1098], ["C", 0.1667, 0.6667, 0.1236], ["C", 0.3333, 0.0, 0.1236], ["C", 0.1667, 0.1667, 0.1236], ["C", 0.3333, 0.5, 0.1236], ["C", 0.5, 0.8333, 0.1236], ["C", 0.5, 0.3333, 0.1236], ["C", 0.6667, 0.6667, 0.1236], ["C", 0.8333, 0.0, 0.1236], ["C", 0.6667, 0.1667, 0.1236], ["C", 0.8333, 0.5, 0.1236], ["C", 0.0, 0.8333, 0.1236], ["C", 0.0, 0.3333, 0.1236], ["Si", 0.1667, 0.6667, 0.1648], ["Si", 0.3333, 0.0, 0.1648], ["Si", 0.1667, 0.1667, 0.1648], ["Si", 0.3333, 0.5, 0.1648], ["Si", 0.5, 0.8333, 0.1648], ["Si", 0.5, 0.3333, 0.1648], ["Si", 0.6667, 0.6667, 0.1648], ["Si", 0.8333, 0.0, 0.1648], ["Si", 0.6667, 0.1667, 0.1648], ["Si", 0.8333, 0.5, 0.1648], ["Si", 0.0, 0.8333, 0.1648], ["Si", 0.0, 0.3333, 0.1648], ["C", 1.0, 0.5, 0.1784], ["C", 0.1667, 0.8333, 0.1784], ["C", 0.0, 0.0, 0.1784], ["C", 0.1667, 0.3333, 0.1784], ["C", 0.3333, 0.6667, 0.1784], ["C", 0.3333, 0.1667, 0.1784], ["C", 0.5, 0.5, 0.1784], ["C", 0.6667, 0.8333, 0.1784], ["C", 0.5, 1.0, 0.1784], ["C", 0.6667, 0.3333, 0.1784], ["C", 0.8333, 0.6667, 0.1784], ["C", 0.8333, 0.1667, 0.1784], ["Si", 1.0, 0.5, 0.2197], ["Si", 0.1667, 0.8333, 0.2197], ["Si", 0.0, 0.0, 0.2197], ["Si", 0.1667, 0.3333, 0.2197], ["Si", 0.3333, 0.6667, 0.2197], ["Si", 0.3333, 0.1667, 0.2197], ["Si", 0.5, 0.5, 0.2197], ["Si", 0.6667, 0.8333, 0.2197], ["Si", 0.5, 1.0, 0.2197], ["Si", 0.6667, 0.3333, 0.2197], ["Si", 0.8333, 0.6667, 0.2197], ["Si", 0.8333, 0.1667, 0.2197], ["C", 0.1667, 0.6667, 0.2334], ["C", 0.3333, 0.0, 0.2334], ["C", 0.1667, 0.1667, 0.2334], ["C", 0.3333, 0.5, 0.2334], ["C", 0.5, 0.8333, 0.2334], ["C", 0.5, 0.3333, 0.2334], ["C", 0.6667, 0.6667, 0.2334], ["C", 0.8333, 0.0, 0.2334], ["C", 0.6667, 0.1667, 0.2334], ["C", 0.8333, 0.5, 0.2334], ["C", 0.0, 0.8333, 0.2334], ["C", 0.0, 0.3333, 0.2334], ["H", 0.1667, 0.6667, 0.2568], ["H", 0.3333, 0.0, 0.2568], ["H", 0.1667, 0.1667, 0.2568], ["H", 0.3333, 0.5, 0.2568], ["H", 0.5, 0.8333, 0.2568], ["H", 0.5, 0.3333, 0.2568], ["H", 0.6667, 0.6667, 0.2568], ["H", 0.8333, 0.0, 0.2568], ["H", 0.6667, 0.1667, 0.2568], ["H", 0.8333, 0.5, 0.2568], ["H", 0.0, 0.8333, 0.2568], ["H", 0.0, 0.3333, 0.2568], ["Ta", 0.1229, 0.9615, 0.7725], ["O", 0.8225, 0.6537, 0.6342], ["O", 0.6464, 0.729, 0.7483], ["O", 0.1986, 0.8458, 0.6333], ["O", 0.1207, 0.41, 0.8195], ["Ta", 0.6328, 0.553, 0.7368], ["Ta", 0.9565, 0.3908, 0.8395], ["O", 0.9846, 0.5132, 0.9671], ["O", 0.0486, 0.731, 0.9141], ["O", 0.1908, 0.3095, 0.7717], ["O", 0.458, 0.2081, 0.873], ["O", 0.3313, 0.9164, 0.8754], ["Ta", 0.7671, 0.0727, 0.8228], ["O", 0.9934, 0.8039, 0.7959], ["O", 0.9642, 0.1026, 0.8172], ["O", 0.5062, 0.6629, 0.8074], ["Ta", 0.9615, 0.5417, 0.735], ["O", 0.8683, 0.515, 0.685], ["O", 0.3011, 0.3138, 0.8399], ["O", 0.8807, 0.3409, 0.7345], ["O", 0.3674, 0.7337, 0.761], ["O", 0.2589, 0.8704, 0.6847], ["O", 0.6959, 0.3399, 0.6337], ["O", 0.3073, 0.6647, 0.9637], ["O", 0.7406, 0.4953, 0.9219], ["Ta", 0.2522, 0.2849, 0.7334], ["O", 0.1389, 0.0646, 0.6897], ["O", 0.5531, 0.9379, 0.9059], ["O", 0.8301, 0.7974, 0.918], ["O", 0.2984, 0.3606, 0.6916], ["O", 0.627, 0.5714, 0.6955], ["Ta", 0.2674, 0.723, 0.8623], ["Ta", 0.5907, 0.6978, 0.8435], ["Ta", 0.864, 0.3777, 0.6583], ["O", 0.8962, 0.81, 0.6876], ["Ta", 0.1555, 0.2515, 0.8109], ["O", 0.9715, 0.936, 0.7465], ["Ta", 0.246, 0.2352, 0.9343], ["O", 0.6884, 0.5117, 0.7781], ["O", 0.831, 0.2594, 0.8077], ["Ga", 0.3188, 0.8313, 0.7305], ["O", 0.4863, 0.9724, 0.6322], ["Ga", 0.5504, 0.7787, 0.7747], ["O", 0.5983, 0.3392, 0.7277], ["O", 0.3252, 0.1689, 0.9649], ["Ga", 0.2121, 0.7039, 0.7849], ["O", 0.0863, 0.5567, 0.8654], ["O", 0.638, 0.8113, 0.9639], ["Ga", 0.9114, 0.2344, 0.7076], ["Ga", 0.7843, 0.6274, 0.6724], ["Ta", 0.8375, 0.6111, 0.8038], ["O", 0.1783, 0.3224, 0.9626], ["Ta", 0.7939, 0.3406, 0.936], ["O", 0.6664, 0.3318, 0.9662], ["Ta", 0.2242, 0.0154, 0.6583], ["O", 0.2528, 0.7512, 0.8225], ["O", 0.7083, 0.894, 0.8485], ["O", 0.8293, 0.0395, 0.6914], ["O", 0.6747, 0.2159, 0.9076], ["Ta", 0.5502, 0.1741, 0.7075], ["O", 0.7517, 0.6784, 0.829], ["Ta", 0.3663, 0.8109, 0.6607], ["O", 0.0016, 0.5025, 0.631], ["Ta", 0.0088, 0.8657, 0.936], ["O", 0.3394, 0.161, 0.6317], ["Ta", 0.3207, 0.477, 0.6602], ["O", 0.5349, 0.6674, 0.9189], ["O", 0.8354, 0.6905, 0.9656], ["O", 0.413, 0.6804, 0.8613], ["O", 0.8527, 0.4935, 0.8318], ["O", 0.1479, 0.6573, 0.7223], ["O", 0.9874, 0.4501, 0.9178], ["O", 0.3314, 0.6597, 0.6303], ["O", 0.537, 0.9119, 0.681], ["O", 0.1374, 0.8092, 0.9637], ["O", 0.226, 0.8665, 0.7632], ["O", 0.0104, 0.3585, 0.6778], ["O", 0.2917, 0.703, 0.9118], ["O", 0.264, 0.1253, 0.7433], ["O", 0.4794, 0.0111, 0.7311], ["O", 0.8505, 0.6295, 0.7346], ["O", 0.179, 0.3514, 0.633], ["O", 0.491, 0.9562, 0.9629], ["Ta", 0.6718, 0.6143, 0.9355], ["O", 0.2152, 0.2975, 0.8962], ["O", 0.0061, 0.993, 0.9658], ["Ta", 0.4854, 0.8023, 0.9358], ["O", 0.6028, 0.0721, 0.8454], ["O", 0.4078, 0.1445, 0.6817], ["O", 0.4292, 0.4501, 0.7431], ["O", 0.7189, 0.2065, 0.6854], ["O", 0.4767, 0.5025, 0.6353], ["Ga", 0.7048, 0.0041, 0.6585], ["Ta", 0.5261, 0.0737, 0.8804], ["O", 0.0568, 0.9982, 0.6349], ["O", 0.829, 0.2091, 0.9616], ["O", 0.0145, 0.5773, 0.7765], ["Ta", 0.397, 0.3449, 0.877], ["O", 0.6744, 0.8513, 0.6349], ["O", 0.5489, 0.53, 0.8691], ["O", 0.0454, 0.1951, 0.7241], ["O", 0.4375, 0.3455, 0.92], ["O", 0.1464, 0.0387, 0.918], ["O", 0.6677, 0.9601, 0.7909], ["Ta", 0.1191, 0.63, 0.9349], ["O", 0.8813, 0.2271, 0.8608], ["Ta", 0.9566, 0.9767, 0.707], ["O", 0.8239, 0.1703, 0.6349], ["O", 0.5373, 0.513, 0.9663], ["O", 0.3307, 0.6356, 0.6818], ["O", 0.2032, 0.0968, 0.8015]]}, "definitions": "The barrier for holes is the channel's valence edge less the insulator's, and that for electrons is the insulator's conduction edge less the channel's. By our own rule, the glass's valence edge passes over one filled level for every 20 anions, which in oxides usually puts it 0.2 to 0.7 eV under the highest, and with nitrogen can put it further. Its conduction edge passes over up to as many empty levels that are spread over fewer than ten atoms.", "run_times": ["r²SCAN and HSE06 on the channel's crystal (8 atoms): 8 s on 16 vCPUs (Intel Xeon).", "melt, quench and vibrations of the glass with PET-MAD, 6 runs (99 atoms): 1,839 to 2,091 s each on 4 vCPUs (AMD EPYC).", "r²SCAN relaxation of the glass in the DFT code, 6 runs (99 atoms): 209 to 669 s each on 16 vCPUs (AMD EPYC, Intel Xeon).", "levels of the glass in the DFT code, once with HSE06 and twice with dielectric-dependent PBE0, 6 runs (99 atoms): 285 to 848 s each on 16 vCPUs (AMD EPYC).", "melt and quench of the insulator on the channel with PET-MAD, 10 runs (279 atoms): 1,300 to 1,886 s each on 16 vCPUs (AMD EPYC).", "r²SCAN relaxation of the stack in the DFT code, 10 runs (375 atoms): 225 to 409 s each on 16 vCPUs (AMD EPYC)."]}